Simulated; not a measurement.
{"formula": "SmYS2Cl2", "space_group": "Pmm2", "property": "band gap", "method": {"name": "HSE06, without phonons or spin–orbit coupling", "program": "our DFT code", "known_error": "In our tests on six semiconductors with 4f electrons in the core, HSE06's gap was narrower than the measured one, mostly an edge of absorption, by 0.35 eV on average and by up to 0.6."}, "notes": ["Real 4f levels can lie within the gap, and absorb light below it.", "Coordinates of k are in the reciprocal axes of the conventional cell.", "The remaining notes are on the crystal's structure and ground state.", "Sm is calculated as trivalent, with its 4f electrons held in the core, so their moment and levels are left out. Its PAW file is pslibrary's, regenerated with an added f projector that was set by agreement with VASP.", "Sm's empty 4f level may really lie below the conduction band, and narrow the gap."], "caution": "The crystal's structure or ground state is in some doubt; see the notes after the results.", "values": {"band_gap_eV": 3.76, "gap_type": "direct", "valence_top_at": "Γ", "conduction_bottom_at": "Γ", "least_direct_gap_eV": 3.76}, "structure": {"cell": {"a": 4.069, "b": 5.377, "c": 7.427}, "sites": [["Sm", "1a", 0, 0, 0], ["Y", "1d", 0.5, 0.5, 0.3239], ["S", "1b", 0, 0.5, 0.0755], ["S", "1c", 0.5, 0, 0.2598], ["Cl", "1b", 0, 0.5, 0.5583], ["Cl", "1c", 0.5, 0, 0.7574]], "relaxed_in": "r²SCAN+rVV10", "starting_structure": "a calculated one from the Open Quantum Materials Database"}, "ground_state": {"method": "r²SCAN+rVV10", "program": "our DFT code", "energy_above_hull_meV_per_atom": 47, "band_gap_eV": 3.12, "magnetic_order_without_4f_moments": "none"}, "notes_on_the_results": {"notes": ["The valence bands are as high at the zone-boundary point k = (0, 0, 0.5), to within 0.01 eV.", "The remaining notes are on the crystal's structure and ground state.", "The crystal's relaxation moved far from the starting structure."]}, "run_times": {"this_property": ["Our DFT code, HSE06 single point with band energies (6 atoms, 32 k-points, bands at 2 k-points): 39 s on 16 vCPUs (Intel Xeon)."]}}